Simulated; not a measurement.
{"formula": "Cs4LaCe3S8", "space_group": "R-3m", "property": "band gap", "method": {"name": "HSE06, without phonons or spin–orbit coupling", "program": "dft", "known_error": "We have no test on such magnets, and in our tests on 44 magnetic insulators of 3d metals HSE06 missed the measured gap by 0.7 eV on average."}, "notes": ["Whether the gap is direct is left open, since the calculated cell is nearly 4 copies of a smaller one, whose bands it folds together.", "The remaining notes are on the crystal's structure and ground state.", "r²SCAN leaves the 4f electron of trivalent Ce at the Fermi level, which can make an insulator a metal. A partly filled 4f shell has several states in r²SCAN, and a calculation can end in one that is up to 0.1 eV per atom above the lowest.", "r²SCAN+rVV10 can choose the wrong magnetic order, or give one to a crystal that really has none."], "caution": "The crystal's structure or ground state is in some doubt; see the notes after the results.", "structure": {"cell": {"a": 8.542, "c": 24.077}, "sites": [["Cs", "3a", 0, 0, 0], ["Cs", "9e", 0.5, 0, 0], ["La", "3b", 0, 0, 0.5], ["Ce", "9d", 0.5, 0, 0.5], ["S", "6c", 0, 0, 0.2291], ["S", "18h", 0.1654, 0.8346, 0.1039]], "relaxed_in": "r²SCAN+rVV10", "starting_structure": "a calculated one from the Alexandria database"}, "values": {"band_gap_eV": 2.86, "gap_type": null, "least_direct_gap_eV": null}, "ground_state": {"method": "r²SCAN+rVV10", "program": "dft", "energy_above_hull_meV_per_atom": 3, "band_gap_eV": 0.68, "magnetic_order": "ferromagnetic", "kind_of_order_is_decided_in_this_method": false}, "notes_on_the_results": {"notes": ["The remaining notes are on the crystal's structure and ground state.", "The magnetic order is undecided, since the lowest states are too close to rank with confidence."]}, "run_times": {"this_property": ["HSE06 single point with band energies (16 atoms, 16 k-points, bands at 2 k-points, spin-polarised): 7.0 min on 16 vCPUs (Intel Xeon)."]}}